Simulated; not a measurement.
{"formula": "Cu14ZnAl", "space_group": "Amm2", "property": "electric field gradients and quadrupole couplings", "method": {"name": "r²SCAN", "program": "dft", "known_error": "In our tests on 74 crystals, 83 quadrupole couplings of various elements lay typically 10% from the measured ones, and within 25% four times in five, though small ones can be far off."}, "caution": "Some of these results are doubtful; see the notes after them.", "values": {"sites": null}, "structure": {"cell": {"a": 8.316, "b": 5.158, "c": 8.756}, "sites": [["Cu", "2a", 0, 0, 0], ["Cu", "2a", 0, 0, 0.5002], ["Cu", "4c", 0.2475, 0, 0.1696], ["Cu", "4c", 0.248, 0, 0.6701], ["Cu", "4d", 0, 0.25, 0.7502], ["Cu", "4e", 0.5, 0.2497, 0.5911], ["Cu", "8f", 0.2472, 0.2497, 0.9206], ["Zn", "2b", 0.5, 0, 0.342], ["Al", "2b", 0.5, 0, 0.8415]], "relaxed_in": "r²SCAN", "starting_structure": "a calculated one from the Alexandria database"}, "ground_state": {"method": "r²SCAN", "program": "dft", "energy_above_hull_meV_per_atom": 24, "magnetic_order": "none"}, "notes_on_the_results": {"notes": ["The gradients are for atoms at rest. Vzz is the tensor's principal value of largest size, in 10²¹ V/m², and η its asymmetry. C_Q is the size of eQVzz/h, for ⁶³Cu, which has spin 3/2 and Q = −220 mb (Stone, IAEA, INDC(NDS)-0833, 2021). A site's number counts its element's sites in the structure's order. None is given as a value, since a gradient at Cu didn't settle.", "The gradient at Cu1 didn't settle, since its Vzz of about −0.17 changes by 0.22 on a coarser mesh of k-points.", "The gradient at Cu2 didn't settle, since its Vzz of about +0.14 changes by 0.25 on a coarser mesh of k-points.", "The gradient at Cu3 didn't settle, since its Vzz of about +0.52 changes by 0.21 on a coarser mesh of k-points.", "The gradient at Cu4 didn't settle, since its Vzz of about +0.89 changes by 0.24 on a coarser mesh of k-points.", "The gradient at Cu5 didn't settle, since its Vzz of about +0.09 changes by 0.21 on a coarser mesh of k-points.", "At Cu6, Vzz = +2.04 at 40° to its shortest bond (to Zn) and η = 0.66, so ⁶³Cu has C_Q = 10.9 MHz and its NQR line at 5.81 MHz. A coarser mesh of k-points changes it by 8%.", "At Cu7, Vzz = +1.18 at 22° to its shortest bond (to Cu) and η = 0.52, so ⁶³Cu has C_Q = 6.26 MHz and its NQR line at 3.27 MHz. A coarser mesh of k-points changes it by 23%.", "By Löwdin's projections, Cu6's d orbitals hold 9.78 electrons, and dxy + dx²−y² − (dxz + dyz)/2 − dz² is +0.03, with z along the axis of Vzz; Cu7's d orbitals hold 9.79 electrons, and dxy + dx²−y² − (dxz + dyz)/2 − dz² is +0.02, with z along the axis of Vzz. These counts move charge from anions to cations, so they compare only between sites with like neighbours, and to about 0.03 electron. A positive imbalance makes Vzz more positive, but uneven p orbitals, which aren't counted, often outweigh it.", "Vzz at other sites: Zn −0.52 (with η = 0.96, so of unsure sign), Al −0.34 (with η = 0.90, so of unsure sign). Vzz at Zn is unsure, since it changes much with the k-points.", "At another element's site that isn't called unsure, a coarser mesh of k-points may change the gradient by up to a quarter, or by 0.04 × 10²¹ V/m² where it is small."]}, "run_times": {"this_property": ["r²SCAN single point with electric field gradients, 2 runs (16 atoms): 33 s (500 k-points) and 86 s (1,080 k-points) on 16 vCPUs (Intel Xeon).", "r²SCAN single point (16 atoms, 1,200 k-points): 2.0 min on 16 vCPUs (Intel Xeon).", "Together these used 64 vCPU-minutes."]}}